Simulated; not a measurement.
{"formula": "CuCdCl4", "space_group": "C2/c", "property": "magnetic ground state among collinear orders", "method": {"name": "r²SCAN+rVV10", "program": "dft", "known_error": "On insulators without a U in our tests, it told rightly whether a magnet has a net moment or is an antiferromagnet in 124 of 135, missed measured ordered moments by 0.4 μB on average, and gave an order to 9 of 22 that really have none. Its competing phases and elements may have used any of our builds. Put on one zero, their energies agreed within 0.13 meV per atom in nine of ten, but about one magnetic run in fifty ended in another state."}, "notes": ["The moments are spins alone, and a site's is that within a sphere whose radius is about 0.4 of its atom's shortest bond.", "A label such as Cl1 counts that element's sites, in the structure's order.", "Without a U, the gap in r²SCAN+rVV10 of a compound with moments on an open d shell can be several times too narrow."], "caution": "Some of these results are doubtful; see the notes after them.", "values": {"magnetic_order": "antiferromagnetic", "kind_of_order_is_decided_in_this_method": true, "net_moment_μB_per_formula_unit": 0.0, "site_moments_μB": {"Cu": [0.58, -0.58], "Cl1": [0.08, -0.08], "Cl2": [0.08, -0.08]}, "list_of_orders": [{"order": "the ground state's order (spins opposed in none of the Cu–Cu pairs at 3.80 Å, none at 6.14 Å and all at 6.29 Å)", "energy_meV_per_magnetic_atom": -0.8}, {"order": "spins opposed in none of the Cu–Cu pairs at 3.80 Å, half at 6.14 Å and half at 6.29 Å", "energy_meV_per_magnetic_atom": -0.5}, {"order": "spins opposed in all of the Cu–Cu pairs at 3.80 Å, half at 6.14 Å and none at 6.29 Å", "energy_meV_per_magnetic_atom": -0.2}, {"order": "spins opposed in none of the Cu–Cu pairs at 3.80 Å, all at 6.14 Å and none at 6.29 Å", "energy_meV_per_magnetic_atom": -0.2}, {"order": "parallel spins", "energy_meV_per_magnetic_atom": 0}]}, "structure": {"cell": {"a": 15.28, "b": 3.796, "c": 12.59, "beta": 131.65}, "sites": [["Cu", "4a", 0, 0, 0], ["Cd", "4e", 0, 0.4842, 0.25], ["Cl", "8f", 0.1204, 0.0242, 0.947], ["Cl", "8f", 0.1213, 0.3954, 0.1787]], "relaxed_in": "r²SCAN+rVV10", "starting_structure": "a calculated one from the Alexandria database"}, "ground_state": {"method": "r²SCAN+rVV10", "program": "dft", "energy_above_hull_meV_per_atom": 26}, "notes_on_the_results": {"notes": ["By their coarse meshes of k-points, the list's energies can be several meV off.", "The lowest orders that were compared lie within 1 meV per magnetic atom of each other, so in this method the crystal would order only below about 10 K, if at all, unless other pairs of spins couple more strongly.", "Spins are parallel out to 6.14 Å, and opposed in all of the Cu–Cu pairs at 6.29 Å and in all at 7.35 Å. The spins form alternating (1 0 −1) layers, 6.2 Å apart.", "This is the lowest state found from 14 collinear starts. The list's distances and energies, per Cu, are from rougher runs with fewer k-points, on the structure relaxed from parallel spins. With the full k-points, and relaxed only where that promised a gain, this state lies 0.8 meV per Cu below parallel spins. Relaxing this order promised next to no gain, so its structure is the one to which the parallel start relaxed. The list leaves out further states, from 0.0 up."]}}